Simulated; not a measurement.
{"formula": "MgNiSiO4", "space_group": "Pnma", "property": "band gap and magnetic moments under pressure", "method": {"name": "r²SCAN+U (U = 2.4 eV on Ni), from cells of slightly less and more volume with the shape and atoms relaxed, at 0 K", "program": "dft", "known_error": "In our tests of r²SCAN on nine mostly stiff crystals without moments, the gap's dE/d ln V was on average 1.0 eV from the measured one and its dE/dP 7 meV per GPa, though a soft crystal's error per GPa can be many times that, and those tests say nothing of a magnet's slopes."}, "notes": ["The remaining notes are on the crystal's structure and ground state.", "In our tests on oxides of divalent Mn or Ni, the gap in r²SCAN with a U was mostly too narrow, by up to 1.8 eV.", "r²SCAN+U can choose the wrong magnetic order, or give one to a crystal that really has none."], "caution": "The crystal's structure or ground state is in some doubt; see the notes after the results.", "structure": {"cell": {"a": 10.073, "b": 5.961, "c": 4.755}, "sites": [["Mg", "4a", 0, 0, 0], ["Ni", "4c", 0.2262, 0.25, 0.4954], ["Si", "4c", 0.405, 0.25, 0.9288], ["O", "4c", 0.0538, 0.25, 0.7208], ["O", "4c", 0.4092, 0.25, 0.2681], ["O", "8d", 0.1639, 0.5313, 0.2768]], "relaxed_in": "r²SCAN+U (U = 2.4 eV on Ni)", "starting_structure": "a calculated one from the Materials Project"}, "values": {"gap_slope_with_pressure_meV_per_GPa": 11.0, "gap_slope_with_log_volume_eV": -1.61, "least_direct_gap_slope_with_log_volume_eV": -1.99, "log_moment_slope_with_log_volume": 0.04, "hydrostatic_bulk_modulus_GPa": 147}, "ground_state": {"method": "r²SCAN+U", "program": "dft", "energy_above_hull_meV_per_atom": 29, "band_gap_eV": 4.38, "magnetic_order": "antiferromagnetic"}, "notes_on_the_results": {"notes": ["With 2% less and more volume (steps of 0.02 in ln V), and the shape and atoms relaxed, in the same magnetic order, the pressure changes by +3.08 and −2.81 GPa, which is a bulk modulus of 147 GPa. Each 1% of volume changes a by 0.42%, b by 0.35% and c by 0.23%.", "The r²SCAN+U gap changes by +29 meV when squeezed and by −35 meV when stretched, so dE/d ln V is −1.61 eV and dE/dP is 11.0 meV per GPa.", "The least direct gap changes by +36 meV when squeezed and by −43 meV when stretched, so its dE/d ln V is −1.99 eV and its dE/dP is 13.5 meV per GPa.", "The integral of the spin density's size, which is 0.28 μB per atom, changes by −0.09% when squeezed and by +0.08% when stretched, so d ln m/d ln V is 0.04.", "The remaining notes are on the crystal's structure and ground state.", "The crystal lies 29 meV per atom above another structure of this formula, one from OQMD in space group Pnma too but with its atoms arranged differently."]}, "run_times": {"this_property": ["r²SCAN+U relaxation in a fixed cell, 6 runs (28 atoms, 144 k-points, spin-polarised): from 53 s (2 steps) to 2.3 min (5 steps) on 16 vCPUs (Intel Xeon), summing to 9.8 min.", "r²SCAN+U single point with band energies, 3 runs (28 atoms, 144 k-points, spin-polarised): from 58 s to 71 s (both of those: bands at 72 k-points) on 16 vCPUs (Intel Xeon), summing to 3.3 min.", "Together these used 3.5 vCPU-hours."]}}